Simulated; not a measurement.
{"formula": "Ag2F5", "space_group": "C2/m", "property": "effective masses", "method": {"name": "r²SCAN without spin–orbit coupling or phonons, as the bare bands' conductivity masses, averaged over each edge's carriers at 300 K", "program": "The DFT code and BoltzTraP2 26.3.1", "known_error": "We have no test on magnets, whose masses depend strongly on the functional."}, "notes": ["A carrier's mass is the harmonic mean over directions.", "The distance to the next band is the least at one k-point, among the states within 0.1 eV of the edge.", "The moments are held in their order, which a real crystal may have lost at 300 K. Another order, even of nearly the same energy, can halve or double a heavy mass.", "The remaining notes are on the crystal's structure and ground state.", "r²SCAN can choose the wrong magnetic order, or give one to a crystal that really has none."], "caution": "Some of these results are doubtful; see the notes after them.", "values": {"electron_mass_mₑ": 1.6, "electron_masses_by_direction_mₑ": {"at 5° from a": 0.7, "at 5° from the normal to the ab plane": 2.4, "along b": 15}, "electron_density_of_states_mass_mₑ": 3.8, "effective_density_of_conduction_states_at_300_K_per_cm3": 1.9e+20, "distance_to_the_next_conduction_band_of_its_spin_eV": 0.31, "hole_mass_mₑ": 1.3, "hole_masses_by_direction_mₑ": {"along a": 0.48, "normal to the ab plane": 5.9, "along b": 17}, "hole_density_of_states_mass_mₑ": 3.6, "effective_density_of_valence_states_at_300_K_per_cm3": 1.7e+20, "distance_to_the_next_valence_band_of_its_spin_eV": 0.02}, "structure": {"cell": {"a": 7.89, "b": 12.717, "c": 4.899, "beta": 125.93}, "sites": [["Ag", "2a", 0, 0, 0], ["Ag", "2b", 0, 0.5, 0], ["Ag", "4f", 0.25, 0.25, 0.5], ["F", "4g", 0, 0.1532, 0], ["F", "4h", 0, 0.2863, 0.5], ["F", "4i", 0.2985, 0, 0.2865], ["F", "8j", 0.2166, 0.39, 0.2305]], "relaxed_in": "r²SCAN", "starting_structure": "a calculated one from the Alexandria database"}, "ground_state": {"method": "r²SCAN", "program": "dft", "energy_above_hull_meV_per_atom": 0, "magnetic_order": "antiferromagnetic"}, "notes_on_the_results": {"notes": ["The gap of these bands, 0.34 eV, is well under HSE06's, 1.72, so their edges may be other states than the real ones, or have other shapes.", "The magnetic cell is twice as large as the crystal's primitive cell. That folds the bands, so the next band can be the same one, brought from another wavevector.", "The remaining notes are on the crystal's structure and ground state.", "The crystal's relaxation began in space group P-1 with 14 atoms in the primitive cell, and ended within 0.03 Å of the higher symmetry of space group C2/m.", "Without a U, the gap in r²SCAN of a compound with moments on an open d shell can be several times too narrow."]}, "run_times": {"this_property": ["r²SCAN single point with band energies, 9 runs (28 atoms, 105 k-points, spin-polarised): from 30 s (bands at 1 k-point) to 2.2 min (bands at 160 k-points) on 16 vCPUs (AMD EPYC), summing to 12 min.", "BoltzTraP2, band interpolation and Boltzmann transport (28 atoms, 14 bands, 613 irreducible k-points): 10 s on 4 vCPUs (AMD EPYC).", "Together these used 3.1 vCPU-hours."]}}